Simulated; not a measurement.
{"formula": "IrGa", "space_group": "Pm-3m", "property": "electron–phonon coupling and superconductivity", "method": {"name": "Harmonic phonons and their coupling to the electrons by linear response in PBEsol, with spin–orbit coupling, and then the isotropic Eliashberg equations, with an assumed μ* of 0.13, the conventional value (arXiv:cond-mat/9604124), which we take at the phonons' root mean square energy", "program": "dft", "known_error": "In our tests on 11 heavy superconductors it gave 0.4 to 3.4 times the measured transition temperatures, and typically 0.8 times."}, "notes": ["The mesh of phonons stands for a supercell 13 Å wide. The electrons' smearing of 0.4 eV, with which the phonons were calculated, can hide a weak charge-density wave. For the sums over the Fermi surface, the phonons and their coupling were interpolated onto a much denser mesh.", "A transition temperature of zero means that none was found down to 0.1 K.", "It's in PBEsol since we don't run r²SCAN's linear response with spin–orbit coupling.", "The remaining notes are on the crystal's structure and ground state.", "A real form can lie above another if it is made at high pressure or temperature. DFT can also misrank two forms, as r²SCAN puts rutile above anatase, and hcp Co above bcc."], "caution": "Some of these results are doubtful; see the notes after them.", "structure": {"cell": {"a": 3.026}, "sites": [["Ir", "1a", 0, 0, 0], ["Ga", "1b", 0.5, 0.5, 0.5]], "relaxed_in": "r²SCAN", "starting_structure": "a measured one from the Crystallography Open Database"}, "values": {"electron_phonon_coupling_lambda": 0.22, "lambda_by_the_element_that_moves": {"Ir": 0.17, "Ga": 0.04}, "three_lowest_branches_share_of_lambda_percent": 90, "most_strongly_coupled_share_of_the_zone_that_gives_half_of_lambda_percent": 19, "superconducting_temperature_K": 0.0, "superconducting_temperature_at_other_mu_star_K": {"0.10": 0, "0.16": 0}, "superconducting_temperature_anisotropic_K": 0.0, "sommerfeld_coefficient_with_phonon_enhancement_mJ_per_K2_per_mol_of_formula_units": 1.4, "states_of_both_spins_at_fermi_level_per_eV_per_atom": 0.25, "plasma_energy_eV": 4.7, "root_mean_square_fermi_speed_1e6_m_per_s": 0.69, "coupling_weighted_logarithmic_mean_phonon_energy_meV": 8.5, "coupling_weighted_root_mean_square_phonon_energy_meV": 12, "lambda_times_mean_square_phonon_energy_meV2": 34, "phonon_energy_below_which_half_of_lambda_lies_meV": 10, "highest_phonon_energy_meV": 31}, "ground_state": {"method": "r²SCAN", "program": "dft", "energy_above_hull_meV_per_atom": 11, "magnetic_order": "none"}, "notes_on_the_results": {"notes": ["The values aren't for the structure given, but for the one to which it relaxes again in PBEsol without spin–orbit coupling, where its volume is 0.6% smaller.", "With an eighth of the points on the mesh for the Fermi surface, λ comes out 1% lower. The full mesh's density of states is within 3% of the converged one. The phonons' own mesh wasn't refined. At q = (0.5, 0, 0) and q = (0.5, 0.5, 0) in the reciprocal axes of the cell that is given, where a distortion would double the primitive cell, the phonons are merely interpolated, so an instability there could be missed.", "The remaining notes are on the crystal's structure and ground state.", "The crystal lies 11 meV per atom above another structure of this formula, one built by analogy with a form of ZrIr, in space group C2/m."]}, "run_times": {"this_property": ["PBEsol single point (2 atoms, 500 k-points): 3 s on 4 vCPUs (AMD EPYC).", "PBEsol relaxation, 2 runs (2 atoms): 6 s (3,456 k-points, 5 steps) and 9 s (8,788 k-points, 4 steps) on 4 vCPUs (AMD EPYC).", "PBEsol+SOC DFPT electron–phonon coupling with its ground state, Boltzmann resistivity and Eliashberg equations (2 atoms, 1,458 k-points, 54-point q-mesh, 27,648-point fine k- and q-mesh): 8.1 min on 60 vCPUs (Intel Xeon).", "Together these used 8.1 vCPU-hours."]}}